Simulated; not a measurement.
{"material": "amorphous C₆₂B₃₈ at 3.042 g/cm³", "nominal_atomic_percent": {"B": 38.0, "C": 62.0}, "how_its_cells_were_made": "Learned potentials (NEPs) cooled 6 melts of about 100 atoms (starting temperature 4500 to 4900 K) at 10 to 160 K/ps, at the stated density. Of several coolings of each, the amorphous one of lowest energy was annealed by the learned potential PET-MAD. The amorphous ones were 6 from NEP89. VASP, in r²SCAN+rVV10 without spin, then relaxed each glass's atoms at 0 K. Springs hindered gas molecules from forming while it was hot. The density is an input. So fast a quench leaves far more dangling bonds than a real film has, and the composition may really crystallise or unmix.", "cell": "Number 4 of 6. One cell's values scatter about the glass's.", "atoms_in_the_cell": {"B": 38, "C": 62}, "structure": {"method": "A learned potential's quench, last relaxed in r²SCAN+rVV10 by our DFT code.", "cubic_cell_side_angstrom": 8.576, "positions_angstrom": {"B": [[7.31, 8.48, 8.12], [5.25, 7.2, 5.95], [3.4, 8.34, 2.35], [5.53, 4.27, 3.04], [6.55, 3.0, 2.1], [3.05, 3.1, 6.34], [6.94, 0.82, 6.76], [6.93, 3.05, 3.78], [1.62, 2.26, 8.19], [0.13, 0.64, 7.23], [2.5, 6.26, 1.13], [4.64, 7.13, 0.23], [5.15, 3.26, 5.27], [1.64, 0.83, 3.85], [1.34, 7.97, 3.23], [1.37, 3.97, 7.78], [0.97, 4.69, 2.52], [0.67, 6.65, 1.72], [7.24, 7.53, 4.9], [3.23, 0.28, 0.15], [7.0, 6.75, 8.05], [8.39, 1.03, 3.59], [5.16, 4.59, 7.63], [2.98, 2.38, 2.72], [5.74, 0.57, 1.8], [6.99, 2.42, 6.02], [1.42, 5.09, 5.81], [6.69, 4.87, 5.52], [6.46, 2.49, 7.64], [4.66, 2.95, 2.28], [5.36, 7.28, 3.03], [3.26, 0.39, 5.76], [5.92, 8.02, 7.26], [4.34, 4.58, 1.6], [4.91, 0.56, 8.09], [5.22, 5.54, 4.1], [7.45, 7.74, 2.13], [8.33, 7.46, 0.52]], "C": [[6.83, 4.28, 1.25], [3.98, 2.71, 8.39], [7.73, 4.32, 4.48], [0.23, 4.83, 8.34], [3.65, 7.29, 5.81], [6.08, 6.2, 5.14], [5.97, 3.88, 6.52], [7.85, 3.96, 0.33], [6.22, 8.57, 5.69], [3.28, 6.59, 4.64], [3.67, 2.76, 5.01], [0.82, 1.78, 4.85], [0.71, 3.15, 2.74], [3.05, 2.03, 7.61], [0.33, 2.3, 7.36], [1.79, 2.64, 1.76], [5.9, 0.12, 3.34], [0.86, 8.17, 8.27], [1.97, 7.7, 1.83], [3.61, 4.97, 7.71], [6.17, 2.2, 4.74], [4.42, 8.44, 1.09], [0.11, 7.19, 5.37], [0.28, 6.1, 3.11], [3.35, 6.41, 8.27], [2.07, 3.74, 0.71], [8.18, 5.93, 7.56], [1.25, 3.08, 4.16], [0.82, 8.36, 6.07], [3.37, 5.57, 2.38], [0.98, 6.8, 4.17], [2.73, 3.4, 3.91], [3.26, 0.97, 3.34], [5.54, 2.05, 1.45], [6.77, 5.25, 2.4], [5.49, 0.9, 4.56], [1.19, 1.53, 0.95], [7.38, 0.32, 1.03], [8.21, 1.61, 1.12], [2.4, 4.84, 3.35], [4.05, 6.5, 3.4], [7.86, 2.6, 8.45], [1.28, 5.07, 0.97], [4.0, 1.21, 4.64], [0.45, 3.91, 5.17], [7.41, 8.38, 3.58], [5.64, 4.88, 0.51], [3.5, 3.92, 0.44], [8.57, 2.65, 5.96], [5.9, 6.35, 0.57], [1.79, 0.18, 0.72], [3.57, 0.7, 7.26], [1.73, 0.64, 5.39], [2.49, 4.42, 6.81], [8.08, 2.26, 2.56], [0.52, 6.25, 6.49], [5.26, 2.06, 8.54], [2.11, 5.78, 4.52], [7.87, 5.2, 3.34], [1.44, 7.44, 7.09], [6.36, 6.62, 2.0], [2.83, 7.12, 7.08]]}}, "density": {"method": "It's an input.", "g_per_cm3": 3.04}, "pressure": {"method": "The static pressure at that density, in r²SCAN+rVV10 by our DFT code.", "known_error": "It was within 1.5 GPa of VASP's in 19 films. It depends on the quench, and isn't a prediction of a deposited film's stress.", "caution": "Some of these results are doubtful; see the notes after them.", "gpa": 22.0, "notes_on_the_results": {"caution": ["At this density the quenched network is strongly compressed, so the values below aren't those of a film that is free of stress."]}}, "thermal_conductivity": {"method": "Calculated by the harmonic theory of Allen and Feldman, in r²SCAN+rVV10 without spin, by our plane-wave PAW DFT code. That relaxed the cell's atoms again at its volume, to 0.003 eV/Å, and found its force constants by perturbation theory, at 500 eV and the k-point (¼, ¼, ¼). They were interpolated to 4×4×4 wavevectors, with the long-ranged forces of the Born charges. A mode's diffusivity sums its couplings to the others by the heat flux, and we gave that sum's delta function a Gaussian's standard deviation of 2.7 meV, which is four spacings of the lower half of the modes. The modes have Bose–Einstein statistics, and the structure is frozen at every temperature. Anharmonicity, the long free paths of sound waves, any electrons' heat and a film's interfaces are left out.", "known_error": "It failed its check, and can read far too low. For 17 films of silicon nitride, silicon and carbon at room temperature, it gave a median 0.7 of the measured value, and 0.4 to 1.0 for eight in ten. It told them apart no better than one constant does. Hydrogenated silicon came out at a third of the measured value, and a bulk diamond-like carbon at under a tenth. Three carbon films read 0.8 to 1.5 at room temperature, and 0.4 to 0.9 at 100 K.", "cautions": ["Some of these results are doubtful; see the notes after them."], "at_300_k_w_per_m_k": 2.07, "along_x_y_and_z_at_300_k_w_per_m_k": [2.02, 1.95, 2.23], "by_temperature_w_per_m_k": {"100 K": 0.446, "150 K": 0.885, "200 K": 1.33, "250 K": 1.73, "300 K": 2.07, "400 K": 2.56, "500 K": 2.88, "600 K": 3.08}, "notes_on_the_results": {"cautions": ["In this cell, halving or doubling the Gaussian changes the value at 300 K by 11%.", "In this cell, halving or doubling the Gaussian changes the value at 100 K by 36%."]}}, "dielectric_response": {"method": "Perturbation theory in r²SCAN+rVV10 by our DFT code, on a shifted 2×2×2 mesh, with the ions' part from the harmonic modes at Γ. One soft mode can dominate that part in a cell.", "known_error": "These weren't checked against measurements, and defect levels in a quenched cell's gap can inflate them. In 16 cells the electronic constant was a median 7% above that of a method in VASP, and the static one 11%.", "electronic_dielectric_constant": 14.0, "static_dielectric_constant": 21.2, "mean_born_charges_e": {"B": 1.19, "C": -0.73}}, "run_times": ["r²SCAN+rVV10 relaxation, perturbation theory with a field and Allen–Feldman sums in our DFT code (100 atoms): 417 s on 16 vCPUs (AMD EPYC)."]}